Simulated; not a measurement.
{"formula": "Ba3ZnON2", "space_group": "P4/mmm", "property": "point defect", "of": {"defect": "K on Ba's site", "site": ["Ba", "1a", 0, 0, 0]}, "method": {"name": "HSE06 supercell at one k-point, with the atoms held where r²SCAN left them after a search in PBEsol, and corrected for its size", "program": "VASP 6.6.1, with our DFT code for the band gap and the permittivities, and pydefect 0.10.1 for the correction"}, "notes": ["Charges from +1 to −1 were calculated, in a supercell of 56 atoms whose images lie 11.6 Å apart. There, at one mean-value k-point, away from Γ, VASP relaxed eleven defect structures with PBEsol, and then, with r²SCAN, the best at each charge that the defect held. A relaxation stops, often at its first step in the second functional, once it is predicted to gain under 4 meV more in the first or 8 meV in the second, and that gain is counted. One that runs out of steps may have up to 50 meV left. The size correction (after Kumagai and Oba) uses a static permittivity of 53 to 56 by axis. Of two sites it is on the one that is lowest at a charge of −1, by 0.33 eV in PBEsol. Its other charges were started only there, and on another site its levels may differ.", "Only the nearest neighbours are listed, so longer bonds may be left out.", "A shallow level's depth isn't the hybrid's own, since the model takes its mass and permittivity from the study in r²SCAN."], "caution": "Some of these results are doubtful; see the notes after them.", "values": {"host_band_gap_eV": 1.29, "stable_charges": [0, -1], "transition_levels": [{"charges": "0/-1", "above_valence_band_eV": 0.0, "below_conduction_band_eV": 1.29, "kind": "shallow acceptor"}]}, "structure": {"cell": {"a": 4.107, "c": 9.167}, "sites": [["Ba", "1a", 0, 0, 0], ["Ba", "2h", 0.5, 0.5, 0.2818], ["Zn", "1b", 0, 0, 0.5], ["O", "1c", 0.5, 0.5, 0], ["N", "2g", 0, 0, 0.3011]], "relaxed_in": "r²SCAN", "starting_structure": "a calculated one from the Materials Project"}, "ground_state": {"method": "r²SCAN", "program": "our DFT code", "energy_above_hull_meV_per_atom": 9, "magnetic_order": "none"}, "notes_on_the_results": {"notes": ["VASP then ran HSE06 on two of the defect's structures and on the perfect cell, with the atoms held. Those are the states that were stable in r²SCAN or might become so, and the hybrid hasn't tested any other charge. The valence-band top is the perfect cell's highest level, moved by r²SCAN's step from its k-point to the true top, and the gap of 1.3 eV is HSE06's by our DFT code.", "As the Fermi level rises through the gap, the defect's charge goes from 0 to −1. (0/−1) is shallow: no deeper state of its hole was found, and a hydrogen-like model with a calculated band mass of 0.77 free-electron masses binds it by under 0.01 eV. No positive state was found to be stable in the gap.", "Counting from the valence-band top, the study from r²SCAN's energies, in the same gap, has (0/−1) shallow, under 0.01 eV from the valence-band top by a hydrogen-like model.", "At a charge of −1, it has 2 N at 2.85 Å and 4 O at 3.03 Å, where Ba had 2 N at 2.76 Å and 4 O at 2.90 Å.", "In HSE06 some of the charge is in a band at a charge of 0, so that state is left out.", "These further numbers aren't settled. A state at a charge of 0 isn't counted, since some of the charge is in a band. If it is counted, then by HSE06's own states, at 0 and −1, (0/−1) lies 0.03 eV inside the valence band. The energy of so spread a hole depends on the cell. At its one k-point, the perfect crystal's highest filled level lies 0.25 eV below the valence-band top, and the hole gains up to 0.11 eV by exchange with itself.", "The remaining notes are on the crystal's structure and ground state.", "At its size, the gap in r²SCAN is typically 20 to 40% too narrow, by our tests, and can be under half the real one."], "on_the_method": {"known_error": "Only two deep acceptors' levels were checked, which were 0.06 and 0.13 eV deeper than measured."}}, "run_times": {"this_property": ["Our DFT code, r²SCAN single point (7 atoms, 64 k-points): 7 s on 4 vCPUs (Intel Xeon).", "Our DFT code, HSE06 single point with band energies (7 atoms, 147 k-points, bands at 2 k-points): 57 s on 16 vCPUs (Intel Xeon).", "Our DFT code, r²SCAN single point with band energies (7 atoms, 128 k-points, bands at 4 k-points): 9 s on 4 vCPUs (Intel Xeon).", "Our DFT code, r²SCAN DFPT Γ-point phonons, permittivity and Born charges with their ground state (7 atoms, 256 k-points, further k-points of its own for the field's response): 50 s on 16 vCPUs (AMD EPYC).", "Our DFT code, r²SCAN DFPT Γ-point phonons with their ground state (7 atoms, 968 k-points): 51 s on 16 vCPUs (AMD EPYC).", "pydefect, finite-size charge corrections, 11 runs: 1 to 3 s each on 4 vCPUs, summing to 22 s.", "Its runs, timed or not, include those on the perfect crystal, and the semilocal search for the defect's structures."]}}